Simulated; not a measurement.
{"material": "amorphous Si₃₀Ge₂₈Se₃₇Te₅", "family": "infrared chalcogenide glasses", "design": {"base": "Se", "second": "Te", "second_percent": 5, "third": "Si", "third_percent": 30, "fourth": "Ge", "fourth_percent": 28}, "nominal_atomic_percent": {"Ge": 28.0, "Se": 37.0, "Si": 30.0, "Te": 5.0}, "method": "One cell of this glass, which learned potentials quenched from the melt and DFT then relaxed. One cell's values scatter about the glass's. The melts were cooled under a load, which was chosen to bring six trial glasses near their measured densities. So fast a quench leaves more disorder than a real glass has, and the composition may really crystallise or unmix. VASP then calculated the cells in r²SCAN+rVV10 at one k-point, without spin. A cell counts as relaxed if no force is over 0.15 eV/Å. A learned potential proposes how the ions follow a strain or a field, and directions in which it slides are pinned. That can leave one cell's modulus a fifth too high. The moduli are Voigt's averages, an upper bound. Neighbours are counted within 0.4 Å of the sum of their covalent radii but not across four-membered rings, and their means are over the atoms. The mean bond length averages each kind of bond's median. The formation energy is from the elements' crystals and molecules, whose runs had their own cutoff and k-meshes, with no correction. The electrons' responses are plain r²SCAN's. The spectrum is of independent electrons on a finer mesh, with the empty bands raised by HSE06's shift. Tauc's line is fitted where α is 100,000 to 400,000 per cm. The index is at 1550 nm, from that spectrum alone. The index leaves out the defects' absorption, below the Tauc gap or under 0.25 eV in r²SCAN. A nearly gapless cell's index can be a fifth from the others'.", "check_against_measurements": {"summary": "Against measurements on chalcogenide films and glasses, this method's mean error, and its root-mean-square error in a change, were: density 3% low and 4% (32 cases, and 1 with no value); Young's modulus 14% low and 20% (32 cases); index 7% high and 11% (18 cases); dielectric constant κ 4% high and 24% (8 cases, and 2 with no value); Tauc gap 22% low and 29% (27 cases). Over amorphous materials of all sorts, they were 1% high and 2% for 50 bond lengths, and 1% high and 13% for 53 coordination numbers. Between like materials the Tauc gap did no better than predicting no change. There were too few cases to judge dielectric constant κ. No formation energy or thermal conductivity was compared.", "properties": {"density": {"bar": "met", "least_change_taken_as_resolved": "10%"}, "Young's modulus": {"bar": "missed, with an error in a change of 20%, against a bar of 13% and 44% for predicting no change", "least_change_taken_as_resolved": "22%"}, "refractive index": {"bar": "missed, with an error in a change of 11%, against a bar of 3.5% and 22% for predicting no change", "least_change_taken_as_resolved": "13%"}, "mean bond length": {"bar": "missed, with an error in a change of 2.7% among films, against a bar of 2% and 22% for predicting no change", "least_change_taken_as_resolved": "4%"}, "mean coordination number": {"bar": "missed, with an error in a change of 13% (15% among films), against a bar of 10% and 69% for predicting no change", "least_change_taken_as_resolved": "17%"}}, "failed": {"Tauc gap, between like materials": "an error in a change of 29%, against a bar of 9% and 24% for predicting no change"}}, "atoms_in_the_cell": {"Ge": 28, "Se": 37, "Si": 30, "Te": 5}, "density_g_per_cm3": 4.245, "youngs_modulus_gpa": 46.85, "mean_coordination": 3.14, "mean_bond_length_angstrom": 2.425, "formation_energy_ev_per_atom": -0.095, "static_dielectric_constant": 14.945, "refractive_index": 3.325, "tauc_gap_ev": 1.181, "bulk_modulus_gpa": 29.937, "shear_modulus_gpa": 18.904, "electronic_dielectric_constant": 10.067, "hse06_gap_between_levels_at_gamma_ev": 1.2, "failures": [], "structure_from_the_learned_potential": {"cubic_cell_side_angstrom": 13.682, "positions_angstrom": {"Ge": [[8.933, 6.286, 1.748], [4.154, 11.804, 0.774], [5.471, 5.601, 0.016], [13.137, 11.503, 5.06], [9.775, 13.242, 5.116], [5.501, 5.515, 7.504], [11.634, 4.208, 11.572], [13.336, 3.538, 13.139], [7.444, 1.754, 1.846], [1.55, 7.758, 5.805], [9.172, 2.496, 7.945], [2.374, 2.064, 1.867], [1.699, 3.55, 11.683], [9.484, 3.323, 12.279], [2.918, 11.393, 8.142], [12.549, 3.237, 9.442], [11.558, 3.924, 5.868], [7.395, 8.562, 5.597], [2.983, 8.185, 3.719], [3.246, 2.394, 13.194], [10.866, 0.384, 0.53], [0.327, 3.774, 5.152], [7.975, 0.736, 9.222], [11.558, 6.579, 10.877], [6.141, 5.977, 9.948], [10.594, 6.158, 6.972], [3.245, 5.653, 3.186], [11.08, 12.971, 2.82]], "Se": [[0.834, 1.761, 10.11], [12.064, 10.7, 2.587], [10.612, 7.947, 0.94], [12.938, 8.812, 5.871], [6.859, 7.767, 2.151], [4.072, 0.831, 3.023], [13.063, 0.499, 3.467], [1.043, 8.304, 2.052], [9.089, 12.235, 9.11], [9.775, 2.556, 0.93], [1.747, 11.252, 4.237], [8.525, 6.333, 5.124], [12.46, 10.676, 12.828], [1.808, 10.294, 11.068], [10.009, 2.937, 4.27], [8.296, 11.225, 0.928], [8.861, 9.049, 11.385], [5.099, 10.803, 2.706], [3.173, 5.565, 0.771], [5.117, 9.818, 13.001], [5.332, 3.48, 10.334], [3.789, 6.677, 10.651], [13.659, 7.234, 12.01], [4.433, 11.264, 6.151], [11.544, 1.979, 7.543], [8.38, 8.664, 7.954], [2.048, 8.784, 8.036], [12.074, 9.432, 9.393], [3.274, 0.24, 11.943], [5.535, 10.64, 9.598], [0.377, 12.006, 7.602], [11.529, 13.46, 10.481], [6.508, 4.135, 1.95], [9.892, 10.85, 5.681], [4.0, 0.798, 8.344], [7.417, 12.992, 4.349], [8.396, 5.557, 12.793]], "Si": [[6.723, 1.109, 5.529], [1.375, 5.409, 6.596], [6.535, 9.786, 1.262], [1.436, 4.016, 3.011], [6.647, 1.42, 13.188], [3.3, 4.465, 7.615], [0.724, 10.492, 2.359], [1.665, 11.995, 0.841], [13.666, 9.787, 7.827], [6.148, 0.32, 7.701], [0.75, 0.368, 1.61], [13.476, 0.191, 11.596], [5.267, 13.251, 12.825], [13.421, 9.319, 11.266], [9.989, 7.37, 12.567], [8.553, 11.152, 12.309], [9.891, 13.202, 12.144], [4.787, 2.186, 4.727], [3.229, 4.612, 10.01], [8.327, 1.218, 11.591], [8.251, 2.852, 5.749], [5.389, 3.328, 12.686], [0.745, 11.855, 12.373], [3.407, 2.306, 6.685], [6.892, 4.795, 5.645], [6.268, 11.448, 11.643], [6.169, 11.684, 7.542], [8.369, 10.845, 7.376], [13.054, 1.203, 13.622], [5.286, 4.369, 3.918]], "Te": [[13.394, 5.568, 8.524], [4.938, 7.764, 6.421], [1.094, 1.528, 6.221], [9.247, 4.881, 8.965], [13.237, 4.966, 1.6]]}}, "structure_relaxed_by_dft": {"cubic_cell_side_angstrom": 13.604, "positions_angstrom": {"Ge": [[8.748, 6.072, 1.776], [4.12, 11.771, 0.788], [5.156, 5.988, 13.049], [13.014, 11.456, 5.122], [9.755, 13.105, 5.097], [5.537, 5.402, 7.426], [11.516, 4.251, 11.473], [13.245, 3.58, 13.02], [7.454, 1.694, 1.893], [1.637, 7.727, 5.798], [9.117, 2.502, 7.883], [2.376, 2.099, 1.867], [1.71, 3.507, 11.589], [9.434, 3.272, 12.245], [2.932, 11.377, 8.244], [12.502, 3.249, 9.413], [11.509, 3.978, 5.829], [7.279, 8.556, 5.53], [3.055, 8.206, 3.686], [3.248, 2.464, 13.17], [10.817, 0.392, 0.483], [0.372, 3.764, 5.119], [7.912, 0.747, 9.177], [11.362, 6.607, 10.722], [6.272, 5.838, 9.816], [10.459, 6.224, 6.92], [3.304, 5.683, 3.118], [11.003, 12.883, 2.758]], "Se": [[0.842, 1.717, 9.998], [11.986, 10.621, 2.604], [10.483, 7.74, 1.057], [12.903, 8.761, 5.861], [6.671, 7.601, 2.075], [4.031, 0.784, 3.032], [12.937, 0.562, 3.415], [1.048, 8.283, 2.066], [9.115, 12.21, 8.947], [9.755, 2.562, 0.971], [1.706, 11.275, 4.265], [8.495, 6.328, 5.06], [12.361, 10.689, 12.792], [1.792, 10.182, 11.075], [10.049, 2.87, 4.218], [8.264, 11.111, 0.976], [8.86, 8.987, 11.368], [5.056, 10.731, 2.704], [3.046, 5.607, 0.672], [5.095, 9.73, 12.908], [5.348, 3.349, 10.268], [3.817, 6.573, 10.72], [13.405, 7.23, 12.041], [4.372, 11.144, 6.189], [11.494, 2.016, 7.509], [8.264, 8.55, 7.92], [2.055, 8.703, 8.1], [11.957, 9.404, 9.336], [3.322, 0.344, 11.837], [5.534, 10.572, 9.555], [0.402, 11.958, 7.648], [11.476, 13.39, 10.368], [6.335, 3.962, 1.822], [9.881, 10.689, 5.642], [3.98, 0.762, 8.297], [7.362, 12.797, 4.423], [8.246, 5.425, 12.762]], "Si": [[6.694, 1.08, 5.476], [1.39, 5.392, 6.589], [6.473, 9.675, 1.262], [1.474, 4.064, 2.976], [6.601, 1.471, 13.159], [3.325, 4.434, 7.562], [0.722, 10.472, 2.381], [1.653, 11.986, 0.857], [0.018, 9.726, 7.828], [6.127, 0.313, 7.651], [0.733, 0.431, 1.594], [13.412, 0.188, 11.507], [5.261, 13.201, 12.769], [13.278, 9.291, 11.225], [9.913, 7.212, 12.571], [8.525, 11.068, 12.285], [9.849, 13.128, 12.037], [4.762, 2.169, 4.696], [3.277, 4.515, 9.947], [8.253, 1.208, 11.54], [8.251, 2.809, 5.657], [5.38, 3.46, 12.684], [0.756, 11.8, 12.326], [3.398, 2.279, 6.643], [6.878, 4.734, 5.534], [6.256, 11.374, 11.595], [6.166, 11.597, 7.482], [8.341, 10.731, 7.315], [12.986, 1.249, 13.501], [5.272, 4.31, 3.824]], "Te": [[13.482, 5.556, 8.607], [4.877, 7.64, 6.345], [1.135, 1.447, 6.057], [9.146, 4.887, 8.922], [13.118, 4.94, 1.594]]}}, "run_times": ["melt and quench on a learned NEP in LAMMPS, and an anneal on PET-MAD-S 1.6, 6 runs (100 atoms): 1,369 to 1,398 s each on 4 vCPUs (AMD EPYC).", "r²SCAN+rVV10 relaxation in VASP, 6 runs (100 atoms): 238 to 586 s each on 16 vCPUs (AMD EPYC, Intel Xeon).", "r²SCAN response to a field in VASP, 4 runs (100 atoms): 908 to 4,188 s each on 16 vCPUs (AMD EPYC, Intel Xeon).", "r²SCAN+rVV10 force constants in VASP, 4 runs (100 atoms): 359 to 455 s each on 16 vCPUs (AMD EPYC, Intel Xeon).", "r²SCAN+rVV10 elastic constants in VASP, 6 runs (100 atoms): 606 to 1,511 s each on 16 vCPUs (AMD EPYC, Intel Xeon).", "HSE06 levels in VASP, 4 runs (100 atoms): 94 to 314 s each on 16 vCPUs (AMD EPYC, Intel Xeon).", "r²SCAN optical spectrum in VASP, 4 runs (100 atoms): 485 to 701 s each on 16 vCPUs (AMD EPYC)."]}